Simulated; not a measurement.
{"formula": "CeCoIn5", "space_group": "P4/mmm", "property": "the elastic constants, and the bulk, shear and Young's moduli", "method": {"name": "small strains, starting from the crystal as relaxed in r²SCAN", "program": "our DFT code", "run_in": "r²SCAN", "as_run": ["Our DFT code strained the relaxed crystal, in r²SCAN."], "in_general": "The cell is strained slightly along each independent direction, its atoms are relaxed, and the elastic constants are read from the stresses, in the ground state's own method and magnetic order. The moduli are Hill's means for a dense polycrystal at 0 K. They say how a perfect crystal gives at first, and nothing of when it yields or breaks. Our DFT code, VASP or ABINIT gives the forces and stresses, and our own scripts fit the constants to them. Outside our DFT code they also relax the atoms, and they correct VASP's stress for its cutoff."}, "notes": ["Our DFT code strained the relaxed crystal, in r²SCAN."], "values": {"bulk_modulus_in_GPa": 65, "shear_modulus_in_GPa": 41, "Young's_modulus_in_GPa": 101}, "structure": {"cell": {"a": 4.635, "c": 7.492}, "sites": [["Ce", "1a", 0, 0, 0], ["Co", "1b", 0, 0, 0.5], ["In", "1c", 0.5, 0.5, 0], ["In", "4i", 0, 0.5, 0.3089]], "relaxed_in": "r²SCAN", "starting_structure": "a measured one from the Crystallography Open Database"}, "notes_on_the_results": {"notes": ["Elastic constants in GPa (atoms relaxed under strains of about 2%, x along a and y in the plane of a and b): C₁₁ = 120, C₁₂ = 27.0, C₁₃ = 42.7, C₃₃ = 127, C₄₄ = 37.9, C₆₆ = 43.6.", "A polycrystal, by Hill's mean: bulk modulus 65.4 GPa, shear modulus 40.7 GPa, Young's modulus 101 GPa, Poisson's ratio 0.24."]}, "run_times": {"this_calculation": ["Our DFT code, r²SCAN relaxation in a fixed cell for the elastic constants, 5 runs (14 atoms, 1,089 k-points, spin-polarised): from 3.4 min (3 steps) to 15 min (4 steps) on 16 vCPUs, summing to 40 min."]}}